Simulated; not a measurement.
{"formula": "Ag2CdSnS4", "space_group": "Pmn2_1", "property": "Mössbauer parameters", "of": {"nucleus": "119Sn"}, "method": {"name": "r²SCAN+rVV10", "program": "dft", "known_error": "In our tests its isomer shifts missed 27 measured ones by 0.12 mm/s on average, and its splittings were typically a quarter off, and too large for tin(II)."}, "notes": ["The parameters are for atoms at rest. Velocities are for the γ ray of 23.87 keV. The splitting has the sign of eQVzz, for the excited level's tabulated quadrupole moment Q of −132 mb (Stone, IAEA, INDC(NDS)-0833, 2021).", "The isomer shift is against CaSnO₃ or SnO₂, from the density at the nucleus by a straight line that is fitted to the measured shifts of 27 sites. How well it ranks similar crystals hasn't been tested.", "Spin–orbit coupling is left out, which can move the gradients at and beside Sn. In our tests it moved some heavy elements' by next to nothing, and Bi's in Bi₂Se₃ by over half.", "The remaining notes are on the crystal's structure and ground state.", "r²SCAN+rVV10 puts Cu's and Ag's filled d levels too high, so such a compound's gap is typically 0.6 to 1.1 eV too narrow, and can close."], "structure": {"cell": {"a": 7.993, "b": 7.169, "c": 6.752}, "sites": [["Ag", "4b", 0.2461, 0.1727, 0], ["Cd", "2a", 0, 0.3463, 0.4821], ["Sn", "2a", 0, 0.6691, 0.9857], ["S", "2a", 0, 0.3555, 0.8596], ["S", "2a", 0, 0.6725, 0.3424], ["S", "4b", 0.2433, 0.838, 0.8715]], "relaxed_in": "r²SCAN+rVV10", "starting_structure": "a calculated one from the Open Quantum Materials Database"}, "values": {"sites": {"Sn": {"isomer_shift_mm_per_s": 1.39, "quadrupole_splitting_mm_per_s": -0.1, "Vzz_1e21_V_per_m2": 1.2, "asymmetry": 0.28, "Vzz_axis": "at 68° to its shortest bond (to S)"}}}, "ground_state": {"method": "r²SCAN+rVV10", "program": "dft", "energy_above_hull_meV_per_atom": 8, "magnetic_order": "none"}, "notes_on_the_results": {"notes": ["By Löwdin's projections, Sn's valence shell holds 1.18 s and 1.97 p electrons, of which the p orbital along the axis of Vzz holds 0.65 electrons, and the two across it 0.66 each on average. These counts move charge from anions to cations, so they compare only between sites with like neighbours, and to about 0.03 electron. In our tests an imbalance of under 0.2 electron followed the gradient poorly. In a few test crystals an s electron was worth about +3.6 mm/s of shift, and a p electron −0.4."]}, "run_times": {"this_property": ["r²SCAN+rVV10 single point with electric field gradients (16 atoms, 96 k-points): 36 s on 4 vCPUs (AMD EPYC).", "r²SCAN+rVV10 single point (16 atoms, 96 k-points): 62 s on 4 vCPUs (AMD EPYC).", "Together these used 6.5 vCPU-minutes."]}}